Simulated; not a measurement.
{"formula": "In3TeSe3", "space_group": "R-3", "property": "orbital make-up of the electronic states", "method": {"name": "r²SCAN+rVV10, with Löwdin's projections of the states", "program": "our DFT code", "known_error": "In our tests on 61 crystals, our DFT code and VASP agreed within 0.05 eV on a centre and 1 point on a share nine times in ten, but another choice of orbitals often changes a share by 10 to 60% of itself, and typically moves a centre by 0.1 eV, or by 0.3 for an early metal's d and 0.7 for a metal's p."}, "notes": ["Our DFT code projects the states on free atoms' orbitals, made orthogonal by Löwdin's method, and our own script averages over energy, so counts and shares are approximate.", "A shell's centre is the mean energy of the middle 80% of its filled states, over all its element's atoms, and its marks are the means around their 10% and 90% points. Its count includes its share of the bonds, so a formally empty shell has one too.", "Energies are from the Fermi level, and states are counted down to −17 eV. A shell may have gaps between its marks, so its centre is a mean and needn't be a level. Weight in a distant band can pull a mark far out, and the centre too.", "Densities of states are of both spins, and are converged to about 5%, except beside narrow peaks and in dips. Those at the Fermi level are averaged over about 0.1 eV, so beside a steep edge they take in its tail.", "The rest of the states lies in shells that aren't named, such as most elements' outer s, or in no orbital, as between the atoms.", "These states are calculated without spin–orbit coupling, which would split In 5p, Se 4p and Te 5p."], "values": {"filled_shells": {"In 5s": {"electrons_per_atom": 1.2, "centre_eV": -6.1, "lower_mark_eV": -10.9, "upper_mark_eV": -2.0}, "In 5p": {"electrons_per_atom": 1.6, "centre_eV": null, "lower_mark_eV": null, "upper_mark_eV": -2.0}, "Te 5s": {"electrons_per_atom": 1.7, "centre_eV": -11.77, "lower_mark_eV": -12.8, "upper_mark_eV": -7.4}, "Te 5p": {"electrons_per_atom": 4.2, "centre_eV": -3.47, "lower_mark_eV": -6.5, "upper_mark_eV": -1.6}, "Se 4p": {"electrons_per_atom": 4.5, "centre_eV": -3.33, "lower_mark_eV": -6.1, "upper_mark_eV": -1.8}}, "states_at_the_fermi_level_per_eV_per_atom": 0.2, "mean_states_per_eV_per_atom_in_ranges_from_the_fermi_level": {"−1.5 to 0 eV": 0.15, "−0.3 to 0 eV": 0.1, "0 to 0.3 eV": 0.39, "0 to 1.5 eV": 0.39}, "shares_at_the_fermi_level_percent": {"In 5s": 35, "Se 4p": 30, "In 5p": 20, "Te 5p": 10, "Te 5s": 1, "the rest": 4}, "states_at_the_fermi_level_per_eV_per_atom_of_its_element": {"In 5s": 0.16, "In 5p": 0.093, "Te 5s": 0.012, "Te 5p": 0.13, "Se 4p": 0.14}}, "structure": {"cell": {"a": 6.995, "c": 29.294}, "sites": [["In", "18f", 0.0003, 0.3521, 0.4285], ["Te", "6c", 0, 0, 0.1668], ["Se", "18f", 0.0008, 0.3174, 0.6149]], "relaxed_in": "r²SCAN+rVV10", "starting_structure": "a calculated one from the Alexandria database"}, "ground_state": {"method": "r²SCAN+rVV10", "program": "our DFT code", "energy_above_hull_meV_per_atom": 109, "magnetic_order": "none"}, "notes_on_the_results": {"notes": ["Part of In 5p lies far down, among the s bands, which pull its lower mark down to −13.5 eV, and can pull its centre too, which comes out at −5.68 eV, so neither is given as a value.", "Within 1.5 eV of the Fermi level the density of states, per eV and atom and averaged over about 0.1 eV, is highest (0.80) at +1.35 eV. Within 1.5 eV of the Fermi level it is lowest (0.030) at −1.15 eV."]}, "run_times": {"this_property": ["Our DFT code, r²SCAN+rVV10 single point with density of states (14 atoms, 6×6×6 k-mesh, 11×11×11 k-mesh for the density of states): 59 s on 16 vCPUs (AMD EPYC)."]}}